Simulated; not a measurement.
{"formula": "Rb2KNp2O7", "space_group": "P-1", "property": "Bader charges", "method": {"name": "r²SCAN+U (U = 1 eV on Np), with Bader's analysis of the density", "program": "our DFT code", "known_error": "In our tests on over 100 crystals, our DFT code's and VASP's mean charges of an element differed by 0.01 e in the median, and by about 0.3 e at most, in perchlorates, where our DFT code's match a calculation with all the electrons."}, "notes": ["Sites are numbered by element in the order of the structure's list, and are given only where an element's atoms differ by 0.05 e or more.", "A Bader charge is not an oxidation state: in a salt it's usually smaller, and in an alloy it also counts how the atoms share the space.", "Our own script averages the atoms' charges, and gives any maximum of the density on a bond between two like atoms of a non-metal or metalloid to those atoms.", "The values leave out spin–orbit coupling.", "The remaining notes are on the crystal's structure and ground state.", "The ground state's moments on neptunium are the spins alone, without the orbital moments that spin–orbit coupling brings. The real moments on neptunium, and their order, may be quite different, or they may vanish.", "With spin–orbit coupling a gap in r²SCAN+U is usually too narrow, so it needn't be nearer the real one than the gap without.", "r²SCAN+U can choose the wrong magnetic order, or give one to a crystal that really has none.", "With a U, an order of the f orbitals can distort a crystal far more than it really does."], "values": {"mean_charges_e": {"Rb": 0.86, "K": 0.86, "Np": 2.75, "O": -1.15}, "charges_of_unlike_sites_e": {"Np1": 2.68, "Np2": 2.81, "O1": -1.11, "O2": -1.17, "O3": -1.17, "O4": -1.12, "O5": -1.18, "O6": -1.17, "O7": -1.13}, "mean_basin_volumes_Å3": {"Rb": 25.9, "K": 18.2, "Np": 14.6, "O": 15.7}}, "structure": {"cell": {"a": 6.109, "b": 6.112, "c": 11.646, "alpha": 89.85, "beta": 74.95, "gamma": 89.97}, "sites": [["Rb", "2i", 0.0597, 0.25, 0.38], ["Rb", "2i", 0.4405, 0.2495, 0.6192], ["K", "2i", 0.2505, 0.2505, 1], ["Np", "2i", 0.1558, 0.7503, 0.1878], ["Np", "2i", 0.3454, 0.7495, 0.8102], ["O", "2i", 0.0678, 0.7529, 0.3584], ["O", "2i", 0.1026, 0.9892, 0.8154], ["O", "2i", 0.1042, 0.511, 0.8155], ["O", "2i", 0.2471, 0.7484, 0.009], ["O", "2i", 0.417, 0.4903, 0.1845], ["O", "2i", 0.4184, 0.0125, 0.1845], ["O", "2i", 0.4327, 0.7496, 0.635]], "relaxed_in": "r²SCAN+U (U = 1 eV on Np)", "starting_structure": "a calculated one from the Alexandria database"}, "ground_state": {"method": "r²SCAN+U", "program": "our DFT code", "energy_above_hull_meV_per_atom": 31, "magnetic_order": "antiferromagnetic"}, "notes_on_the_results": {"notes": ["The remaining notes are on the crystal's structure and ground state.", "The crystal's structure is within 0.1 Å of space group Cmcm.", "The crystal's relaxation began in space group I4/mmm with 12 atoms in the primitive cell, and didn't keep that symmetry."]}, "run_times": {"this_property": ["Our DFT code, r²SCAN+U single point with Bader charges (24 atoms, 96 k-points, spin-polarised): 4.2 min on 16 vCPUs (Intel Xeon)."]}}